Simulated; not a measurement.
{"formula": "Ca2Ni7", "space_group": "R-3m", "property": "relaxed structure and formation energy", "method": {"name": "r²SCAN", "program": "dft", "known_error": "On magnetic metals in our tests, it missed measured formation enthalpies by 0.08 eV per atom and volumes by 2% on average. Its competing phases and elements may have used one too. Put on one zero, their energies agreed within 0.13 meV per atom in nine of ten, but about one magnetic run in fifty ended in another state."}, "notes": ["A learned potential took the relaxation's first steps, and DFT finished it. No distortion of lower symmetry was looked for, except any that an order of spins or orbitals brings, so the crystal may be unstable against one.", "The hull is built from a list of measured and predicted phases of these elements, in the same method. Most of those were relaxed by a learned potential and then loosely by DFT, which in a few left the potential's cell as it was.", "In our tests the cohesive energies of 22 transition metals missed by 0.4 eV per atom on average, and a compound carries its elements' errors in proportion.", "The states at the Fermi level are averaged over about 0.1 eV.", "A label such as Ca1 counts that element's sites, in the structure's order.", "The formation energy is relative to fcc Ca and ferromagnetic fcc Ni.", "Our list of phases has no other structure of this formula, so none was compared.", "r²SCAN can give a metal moments that are too large, or that the real one lacks, and can choose the wrong order."], "caution": "Some of these results are doubtful; see the notes after them.", "values": {"formation_energy_eV_per_atom": -0.105, "energy_above_hull_meV_per_atom": 0, "cohesive_energy_eV_per_atom": 4.19, "band_gap_eV": 0.0, "states_at_fermi_level_per_eV_per_atom": 0.72, "unenhanced_sommerfeld_coefficient_mJ_per_K2_per_mol_of_atoms": 1.69, "density_g_per_cm3": 6.51, "volume_Å3_per_atom": 13.92, "magnetic_order": "ferromagnetic", "kind_of_order_is_decided_in_this_method": false, "net_moment_μB_per_formula_unit": 2.98, "dimensions_of_bonding": 3, "is_polar": false, "nearest_neighbours_Å": {"Ni–Ni": 2.38, "Ca–Ni": 2.84}, "neighbours": {"Ca1": "12 Ni (6 at 2.84, 3 at 2.93 and 3 at 3.09 Å) and 4 Ca (3 at 3.14 and 1 at 3.45 Å)", "Ca2": "18 Ni (6 at 2.85, 6 at 3.07 and 6 at 3.20 Å) and 2 Ca at 3.45 and 3.65 Å", "Ni1": "6 Ni at 2.51 Å and 6 Ca at 2.93 Å [icosahedron]", "Ni2 and Ni3": "9 Ni (6 at 2.38 to 2.43 and 3 at 2.85 Å) and 3 Ca at 2.85 Å", "Ni4": "8 Ni (2 at 2.41, 2 at 2.43 and 4 at 2.47 Å) and 4 Ca at 3.07 Å [icosahedron]", "Ni5": "7 Ni at 2.38 to 2.51 Å and 5 Ca (2 at 2.84, 1 at 3.09 and 2 at 3.20 Å) [icosahedron]"}, "lowest_mixture_of_other_formulas": [{"formula": "CaNi3", "space_group": "R-3m", "share_of_atoms": 0.667, "formation_energy_eV_per_atom": -0.115, "structure_is_from": "the Materials Project"}, {"formula": "CaNi5", "space_group": "P6/mmm", "share_of_atoms": 0.333, "formation_energy_eV_per_atom": -0.078, "structure_is_from": "the Materials Project"}], "energy_above_that_mixture_meV_per_atom": -3}, "structure": {"cell": {"a": 4.935, "c": 35.652}, "sites": [["Ca", "6c", 0, 0, 0.352], ["Ca", "6c", 0, 0, 0.4488], ["Ni", "3a", 0, 0, 0], ["Ni", "6c", 0, 0, 0.1122], ["Ni", "6c", 0, 0, 0.2217], ["Ni", "9d", 0.5, 0, 0.5], ["Ni", "18h", 0.1659, 0.8341, 0.9419]], "relaxed_in": "r²SCAN", "before_relaxation": {"source": "a calculated one from the Materials Project", "space_group": "R-3m", "cell": {"a": 4.989, "c": 35.853}, "sites": [["Ca", "6c", 0, 0, 0.3518], ["Ca", "6c", 0, 0, 0.4486], ["Ni", "3a", 0, 0, 0], ["Ni", "6c", 0, 0, 0.1123], ["Ni", "6c", 0, 0, 0.2218], ["Ni", "9d", 0.5, 0, 0.5], ["Ni", "18h", 0.166, 0.834, 0.9424]]}}, "notes_on_the_results": {"notes": ["The relaxed crystal is itself among the listed phases, one from the Materials Project, and the Materials Project or the COD lists a sample in its space group.", "The magnetic order is undecided, since the lowest states are too close to rank with confidence."]}, "run_times": {"relaxation_and_ground_state": ["r²SCAN single point, 4 runs: from 18 s (18 atoms, 49 k-points, spin-polarised) to 3.2 min (36 atoms, 200 k-points, spin-polarised) on 4 vCPUs, summing to 6.0 min.", "r²SCAN single point, 4 runs: from 15 s (18 atoms, 242 k-points, spin-polarised, light settings) to 55 s (36 atoms, 121 k-points, spin-polarised, light settings) on 16 vCPUs, summing to 1.9 min.", "r²SCAN relaxation, 3 runs (200 k-points): from 13 s (18 atoms, 5 steps) to 1.9 min (36 atoms, spin-polarised, 4 steps) on 16 vCPUs, summing to 2.5 min.", "r²SCAN single point, 9 runs (18 atoms, 242 k-points, spin-polarised, light settings): 29 s to 4.7 min each on 16 vCPUs (AMD EPYC), summing to 23 min.", "r²SCAN single point with band energies (18 atoms, 400 k-points, bands at 104 k-points, spin-polarised): 4 s on one H100 GPU.", "Together these used 7.8 vCPU-hours and 4 s of an H100."]}}